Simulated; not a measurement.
{"series": "on hydroxylated α-Al₂O₃(0001), with 15.3 bridging OH per nm²: MBr₄ binds at O–H and loses Br as HBr", "what_changes": "the central atom M", "about": "These values are gathered from the members' own records, and the series may have further members that aren't given here. A pair of members is compared in the methods that have both. The methods disagree on it if two put it in opposite orders, each by more than any stated margin, and it's otherwise too close to tell if one is within that margin. Signs are counted likewise. A percentage is null where the mean size is within the margin. Agreement between methods doesn't show that they're right.", "quantities": [{"quantity": "the barrier from the lowest earlier minimum on the surface to the saddle, in eV", "methods_and_checks": ["Plane-wave PAW DFT on slabs in VASP 6.6.1, with no zero-point terms. A learned potential proposed the structures, r²SCAN+rVV10 converged them, and any other method is a single point on those. This sort of step missed our check against measurements. Against 4 measured apparent activation energies, of silanes with silica's OH and of water with Al–CH₃, with zero-point terms added, r²SCAN+rVV10 was off by 0.27 eV on average (31% of their mean size), and too low in 2. On the same structures the error was 0.26 eV (30%) in HSE06-D3(BJ), 0.28 eV (33%) in rev-vdW-DF2, 0.48 eV (56%) in RPBE. Of 5 differences over 0.3 eV between those cases, r²SCAN+rVV10 had the right sign in 3, and was off by 0.45 eV (55%) on average. One reference was measured in supercritical CO₂, and one is our slope through two measured rates. No barrier of a metal precursor, or on a nitride, was checked. As a rough test of energies, one molecule's ligand exchanges in r²SCAN+rVV10 released this share of a whole cycle's measured heat, which includes the film's condensation: 72% for Al₂O₃. These checks, and any counts of repeated searches, are from calculations in our DFT code, another code. On our DFT code's structures for 81 cases, VASP's barriers and energies differed from that code's by a mean 0.016 eV in r²SCAN+rVV10 (1.4% of their mean size), by 0.009 eV or less in HSE06-D3(BJ) and RPBE (under 1%), and by 0.031 eV in rev-vdW-DF2 (3%). In the 38 quickest of 64 cases that were repeated whole, r²SCAN+rVV10's values differed by a median 0.013 eV (1%). But three of those searches ended with another path or site, and had values up to fourfold, or 1.5 eV, apart. RPBE has no dispersion term, so can put a state that dispersion binds, as it does a large adsorbed molecule, far too high. The methods' agreement is therefore also counted without it."], "members": [{"member": "Ge", "note": "Only a part of the step has a saddle."}, {"member": "Si", "r²SCAN+rVV10": 1.01, "HSE06-D3(BJ)": 0.94, "rev-vdW-DF2": 0.91, "RPBE": 1.35}, {"member": "Sn", "note": "Only a part of the step has a saddle."}, {"member": "Ti", "r²SCAN+rVV10": 1.0, "HSE06-D3(BJ)": 1.04, "rev-vdW-DF2": 0.94, "RPBE": 1.03}, {"member": "Zr", "note": "The path rises with no saddle."}], "agreement": {"margin": 0.03, "all methods but RPBE": {"on_each_member's_sign": {"agree": 2, "disagree": 0}, "on_each_pair's_order": {"agree": 0, "disagree": 0, "too_close_to_tell": 1}}, "all methods": {"on_each_member's_sign": {"agree": 2, "disagree": 0}, "on_each_pair's_order": {"agree": 0, "disagree": 1}}, "HSE06-D3(BJ) against r²SCAN+rVV10": {"on_each_member's_sign": {"agree": 2, "disagree": 0}, "on_each_pair's_order": {"agree": 0, "disagree": 0, "too_close_to_tell": 1}, "mean_difference": -0.015, "mean_absolute_difference_as_percent_of_the_mean_size": 5.5, "mean_absolute_difference_in_changes_between_members_as_percent_of_their_mean_size": null}, "rev-vdW-DF2 against r²SCAN+rVV10": {"on_each_member's_sign": {"agree": 2, "disagree": 0}, "on_each_pair's_order": {"agree": 0, "disagree": 0, "too_close_to_tell": 1}, "mean_difference": -0.08, "mean_absolute_difference_as_percent_of_the_mean_size": 8.0, "mean_absolute_difference_in_changes_between_members_as_percent_of_their_mean_size": null}, "RPBE against r²SCAN+rVV10": {"on_each_member's_sign": {"agree": 2, "disagree": 0}, "on_each_pair's_order": {"agree": 0, "disagree": 0, "too_close_to_tell": 1}, "mean_difference": 0.185, "mean_absolute_difference_as_percent_of_the_mean_size": 18.4, "mean_absolute_difference_in_changes_between_members_as_percent_of_their_mean_size": null}}}, {"quantity": "the largest rise on the whole way from the reactants to the products, any desorption included, in eV", "methods_and_checks": ["Plane-wave PAW DFT on slabs in VASP 6.6.1, with no zero-point terms. A learned potential proposed the structures, r²SCAN+rVV10 converged them, and any other method is a single point on those. This sort of step missed our check against measurements. Against 4 measured apparent activation energies, of silanes with silica's OH and of water with Al–CH₃, with zero-point terms added, r²SCAN+rVV10 was off by 0.27 eV on average (31% of their mean size), and too low in 2. On the same structures the error was 0.26 eV (30%) in HSE06-D3(BJ), 0.28 eV (33%) in rev-vdW-DF2, 0.48 eV (56%) in RPBE. Of 5 differences over 0.3 eV between those cases, r²SCAN+rVV10 had the right sign in 3, and was off by 0.45 eV (55%) on average. One reference was measured in supercritical CO₂, and one is our slope through two measured rates. No barrier of a metal precursor, or on a nitride, was checked. As a rough test of energies, one molecule's ligand exchanges in r²SCAN+rVV10 released this share of a whole cycle's measured heat, which includes the film's condensation: 72% for Al₂O₃. These checks, and any counts of repeated searches, are from calculations in our DFT code, another code. On our DFT code's structures for 81 cases, VASP's barriers and energies differed from that code's by a mean 0.016 eV in r²SCAN+rVV10 (1.4% of their mean size), by 0.009 eV or less in HSE06-D3(BJ) and RPBE (under 1%), and by 0.031 eV in rev-vdW-DF2 (3%). In the 38 quickest of 64 cases that were repeated whole, r²SCAN+rVV10's values differed by a median 0.013 eV (1%). But three of those searches ended with another path or site, and had values up to fourfold, or 1.5 eV, apart. RPBE has no dispersion term, so can put a state that dispersion binds, as it does a large adsorbed molecule, far too high. The methods' agreement is therefore also counted without it."], "members": [{"member": "Ge", "note": "Its own record lists a doubt. Its largest rise ends at a product far above its lowest.", "r²SCAN+rVV10": 0.88, "HSE06-D3(BJ)": 0.87, "rev-vdW-DF2": 0.88, "RPBE": 1.63}, {"member": "Si", "r²SCAN+rVV10": 1.01, "HSE06-D3(BJ)": 0.94, "rev-vdW-DF2": 0.91, "RPBE": 1.59}, {"member": "Sn", "note": "Its own record lists a doubt. Its largest rise ends at a product far above its lowest.", "r²SCAN+rVV10": 1.28, "HSE06-D3(BJ)": 1.28, "rev-vdW-DF2": 1.31, "RPBE": 1.35}, {"member": "Ti", "r²SCAN+rVV10": 1.0, "HSE06-D3(BJ)": 1.04, "rev-vdW-DF2": 0.94, "RPBE": 1.29}, {"member": "Zr", "note": "No saddle was found. Its own record lists a doubt. Its path starts with one bond already parted, for which no saddle was located. Its path starts with a bond already parted, so its barrier may be only a later part's. Its largest rise ends at a product far above its lowest.", "r²SCAN+rVV10": 1.44, "HSE06-D3(BJ)": 1.5, "rev-vdW-DF2": 1.33, "RPBE": 0.53}], "agreement": {"margin": 0.03, "all methods but RPBE": {"on_each_member's_sign": {"agree": 5, "disagree": 0}, "on_each_pair's_order": {"agree": 7, "disagree": 0, "too_close_to_tell": 3}}, "all methods": {"on_each_member's_sign": {"agree": 5, "disagree": 0}, "on_each_pair's_order": {"agree": 1, "disagree": 9}}, "HSE06-D3(BJ) against r²SCAN+rVV10": {"on_each_member's_sign": {"agree": 5, "disagree": 0}, "on_each_pair's_order": {"agree": 9, "disagree": 0, "too_close_to_tell": 1}, "mean_difference": 0.004, "mean_absolute_difference_as_percent_of_the_mean_size": 3.2, "mean_absolute_difference_in_changes_between_members_as_percent_of_their_mean_size": 22.1}, "rev-vdW-DF2 against r²SCAN+rVV10": {"on_each_member's_sign": {"agree": 5, "disagree": 0}, "on_each_pair's_order": {"agree": 7, "disagree": 0, "too_close_to_tell": 3}, "mean_difference": -0.048, "mean_absolute_difference_as_percent_of_the_mean_size": 5.3, "mean_absolute_difference_in_changes_between_members_as_percent_of_their_mean_size": 27.1}, "RPBE against r²SCAN+rVV10": {"on_each_member's_sign": {"agree": 5, "disagree": 0}, "on_each_pair's_order": {"agree": 1, "disagree": 8, "too_close_to_tell": 1}, "mean_difference": 0.156, "mean_absolute_difference_as_percent_of_the_mean_size": 46.3, "mean_absolute_difference_in_changes_between_members_as_percent_of_their_mean_size": 273.6}}}, {"quantity": "the saddle's energy from the gas, in eV", "methods_and_checks": ["Plane-wave PAW DFT on slabs in VASP 6.6.1, with no zero-point terms. A learned potential proposed the structures, r²SCAN+rVV10 converged them, and any other method is a single point on those. This sort of step missed our check against measurements. Against 4 measured apparent activation energies, of silanes with silica's OH and of water with Al–CH₃, with zero-point terms added, r²SCAN+rVV10 was off by 0.27 eV on average (31% of their mean size), and too low in 2. On the same structures the error was 0.26 eV (30%) in HSE06-D3(BJ), 0.28 eV (33%) in rev-vdW-DF2, 0.48 eV (56%) in RPBE. Of 5 differences over 0.3 eV between those cases, r²SCAN+rVV10 had the right sign in 3, and was off by 0.45 eV (55%) on average. One reference was measured in supercritical CO₂, and one is our slope through two measured rates. No barrier of a metal precursor, or on a nitride, was checked. As a rough test of energies, one molecule's ligand exchanges in r²SCAN+rVV10 released this share of a whole cycle's measured heat, which includes the film's condensation: 72% for Al₂O₃. These checks, and any counts of repeated searches, are from calculations in our DFT code, another code. On our DFT code's structures for 81 cases, VASP's barriers and energies differed from that code's by a mean 0.016 eV in r²SCAN+rVV10 (1.4% of their mean size), by 0.009 eV or less in HSE06-D3(BJ) and RPBE (under 1%), and by 0.031 eV in rev-vdW-DF2 (3%). In the 38 quickest of 64 cases that were repeated whole, r²SCAN+rVV10's values differed by a median 0.013 eV (1%). But three of those searches ended with another path or site, and had values up to fourfold, or 1.5 eV, apart. RPBE has no dispersion term, so can put a state that dispersion binds, as it does a large adsorbed molecule, far too high. The methods' agreement is therefore also counted without it."], "members": [{"member": "Ge", "note": "Only a part of the step has a saddle."}, {"member": "Si", "r²SCAN+rVV10": 0.49, "HSE06-D3(BJ)": 0.23, "rev-vdW-DF2": 0.42, "RPBE": 1.59}, {"member": "Sn", "note": "Only a part of the step has a saddle."}, {"member": "Ti", "r²SCAN+rVV10": -0.28, "HSE06-D3(BJ)": -0.58, "rev-vdW-DF2": -0.21, "RPBE": 1.29}, {"member": "Zr", "note": "The path rises with no saddle."}], "agreement": {"margin": 0.03, "all methods but RPBE": {"on_each_member's_sign": {"agree": 2, "disagree": 0}, "on_each_pair's_order": {"agree": 1, "disagree": 0}}, "all methods": {"on_each_member's_sign": {"agree": 1, "disagree": 1}, "on_each_pair's_order": {"agree": 1, "disagree": 0}}, "HSE06-D3(BJ) against r²SCAN+rVV10": {"on_each_member's_sign": {"agree": 2, "disagree": 0}, "on_each_pair's_order": {"agree": 1, "disagree": 0}, "mean_difference": -0.28, "mean_absolute_difference_as_percent_of_the_mean_size": 72.7, "mean_absolute_difference_in_changes_between_members_as_percent_of_their_mean_size": 5.2}, "rev-vdW-DF2 against r²SCAN+rVV10": {"on_each_member's_sign": {"agree": 2, "disagree": 0}, "on_each_pair's_order": {"agree": 1, "disagree": 0}, "mean_difference": 0.0, "mean_absolute_difference_as_percent_of_the_mean_size": 18.2, "mean_absolute_difference_in_changes_between_members_as_percent_of_their_mean_size": 18.2}, "RPBE against r²SCAN+rVV10": {"on_each_member's_sign": {"agree": 1, "disagree": 1}, "on_each_pair's_order": {"agree": 1, "disagree": 0}, "mean_difference": 1.33, "mean_absolute_difference_as_percent_of_the_mean_size": 346.8, "mean_absolute_difference_in_changes_between_members_as_percent_of_their_mean_size": 61.0}}}, {"quantity": "the adsorption energy, in eV", "methods_and_checks": ["Plane-wave PAW DFT on slabs in VASP 6.6.1, with no zero-point terms. A learned potential proposed the structures, r²SCAN+rVV10 converged them, and any other method is a single point on those. This sort of step missed our check against measurements. Against 4 measured apparent activation energies, of silanes with silica's OH and of water with Al–CH₃, with zero-point terms added, r²SCAN+rVV10 was off by 0.27 eV on average (31% of their mean size), and too low in 2. On the same structures the error was 0.26 eV (30%) in HSE06-D3(BJ), 0.28 eV (33%) in rev-vdW-DF2, 0.48 eV (56%) in RPBE. Of 5 differences over 0.3 eV between those cases, r²SCAN+rVV10 had the right sign in 3, and was off by 0.45 eV (55%) on average. One reference was measured in supercritical CO₂, and one is our slope through two measured rates. No barrier of a metal precursor, or on a nitride, was checked. As a rough test of energies, one molecule's ligand exchanges in r²SCAN+rVV10 released this share of a whole cycle's measured heat, which includes the film's condensation: 72% for Al₂O₃. These checks, and any counts of repeated searches, are from calculations in our DFT code, another code. On our DFT code's structures for 81 cases, VASP's barriers and energies differed from that code's by a mean 0.016 eV in r²SCAN+rVV10 (1.4% of their mean size), by 0.009 eV or less in HSE06-D3(BJ) and RPBE (under 1%), and by 0.031 eV in rev-vdW-DF2 (3%). In the 38 quickest of 64 cases that were repeated whole, r²SCAN+rVV10's values differed by a median 0.013 eV (1%). But three of those searches ended with another path or site, and had values up to fourfold, or 1.5 eV, apart. RPBE has no dispersion term, so can put a state that dispersion binds, as it does a large adsorbed molecule, far too high. The methods' agreement is therefore also counted without it."], "members": [{"member": "Ge", "note": "Its own record lists a doubt. Its largest rise ends at a product far above its lowest.", "r²SCAN+rVV10": -0.55, "HSE06-D3(BJ)": -0.75, "rev-vdW-DF2": -0.52, "RPBE": 0.22}, {"member": "Si", "r²SCAN+rVV10": -0.52, "HSE06-D3(BJ)": -0.72, "rev-vdW-DF2": -0.49, "RPBE": 0.25}, {"member": "Sn", "note": "Its own record lists a doubt. Its largest rise ends at a product far above its lowest.", "r²SCAN+rVV10": -1.22, "HSE06-D3(BJ)": -1.43, "rev-vdW-DF2": -1.13, "RPBE": 0.74}, {"member": "Ti", "r²SCAN+rVV10": -1.52, "HSE06-D3(BJ)": -1.94, "rev-vdW-DF2": -1.39, "RPBE": 0.5}, {"member": "Zr", "note": "Its own record lists a doubt. Its path starts with one bond already parted, for which no saddle was located. Its path starts with a bond already parted, so its barrier may be only a later part's. Its largest rise ends at a product far above its lowest.", "r²SCAN+rVV10": -2.76, "HSE06-D3(BJ)": -3.19, "rev-vdW-DF2": -2.56, "RPBE": -0.59}], "agreement": {"margin": 0.03, "all methods but RPBE": {"on_each_member's_sign": {"agree": 5, "disagree": 0}, "on_each_pair's_order": {"agree": 9, "disagree": 0, "too_close_to_tell": 1}}, "all methods": {"on_each_member's_sign": {"agree": 1, "disagree": 4}, "on_each_pair's_order": {"agree": 5, "disagree": 4, "too_close_to_tell": 1}}, "HSE06-D3(BJ) against r²SCAN+rVV10": {"on_each_member's_sign": {"agree": 5, "disagree": 0}, "on_each_pair's_order": {"agree": 9, "disagree": 0, "too_close_to_tell": 1}, "mean_difference": -0.292, "mean_absolute_difference_as_percent_of_the_mean_size": 22.2, "mean_absolute_difference_in_changes_between_members_as_percent_of_their_mean_size": 12.5}, "rev-vdW-DF2 against r²SCAN+rVV10": {"on_each_member's_sign": {"agree": 5, "disagree": 0}, "on_each_pair's_order": {"agree": 9, "disagree": 0, "too_close_to_tell": 1}, "mean_difference": 0.096, "mean_absolute_difference_as_percent_of_the_mean_size": 7.3, "mean_absolute_difference_in_changes_between_members_as_percent_of_their_mean_size": 8.1}, "RPBE against r²SCAN+rVV10": {"on_each_member's_sign": {"agree": 1, "disagree": 4}, "on_each_pair's_order": {"agree": 5, "disagree": 4, "too_close_to_tell": 1}, "mean_difference": 1.54, "mean_absolute_difference_as_percent_of_the_mean_size": 117.0, "mean_absolute_difference_in_changes_between_members_as_percent_of_their_mean_size": 74.3}}}, {"quantity": "the reaction energy, in eV", "methods_and_checks": ["Plane-wave PAW DFT on slabs in VASP 6.6.1, with no zero-point terms. A learned potential proposed the structures, r²SCAN+rVV10 converged them, and any other method is a single point on those. This sort of step missed our check against measurements. Against 4 measured apparent activation energies, of silanes with silica's OH and of water with Al–CH₃, with zero-point terms added, r²SCAN+rVV10 was off by 0.27 eV on average (31% of their mean size), and too low in 2. On the same structures the error was 0.26 eV (30%) in HSE06-D3(BJ), 0.28 eV (33%) in rev-vdW-DF2, 0.48 eV (56%) in RPBE. Of 5 differences over 0.3 eV between those cases, r²SCAN+rVV10 had the right sign in 3, and was off by 0.45 eV (55%) on average. One reference was measured in supercritical CO₂, and one is our slope through two measured rates. No barrier of a metal precursor, or on a nitride, was checked. As a rough test of energies, one molecule's ligand exchanges in r²SCAN+rVV10 released this share of a whole cycle's measured heat, which includes the film's condensation: 72% for Al₂O₃. These checks, and any counts of repeated searches, are from calculations in our DFT code, another code. On our DFT code's structures for 81 cases, VASP's barriers and energies differed from that code's by a mean 0.016 eV in r²SCAN+rVV10 (1.4% of their mean size), by 0.009 eV or less in HSE06-D3(BJ) and RPBE (under 1%), and by 0.031 eV in rev-vdW-DF2 (3%). In the 38 quickest of 64 cases that were repeated whole, r²SCAN+rVV10's values differed by a median 0.013 eV (1%). But three of those searches ended with another path or site, and had values up to fourfold, or 1.5 eV, apart. RPBE has no dispersion term, so can put a state that dispersion binds, as it does a large adsorbed molecule, far too high. The methods' agreement is therefore also counted without it."], "members": [{"member": "Ge", "note": "Its own record lists a doubt. Its largest rise ends at a product far above its lowest.", "r²SCAN+rVV10": -0.2, "HSE06-D3(BJ)": -0.39, "rev-vdW-DF2": -0.16, "RPBE": 1.02}, {"member": "Si", "r²SCAN+rVV10": -0.5, "HSE06-D3(BJ)": -0.72, "rev-vdW-DF2": -0.47, "RPBE": 0.41}, {"member": "Sn", "note": "Its own record lists a doubt. Its largest rise ends at a product far above its lowest.", "r²SCAN+rVV10": -0.77, "HSE06-D3(BJ)": -0.96, "rev-vdW-DF2": -0.64, "RPBE": 0.52}, {"member": "Ti", "r²SCAN+rVV10": -1.34, "HSE06-D3(BJ)": -1.72, "rev-vdW-DF2": -1.2, "RPBE": -0.06}, {"member": "Zr", "note": "Its own record lists a doubt. Its path starts with a bond already parted, so its barrier may be only a later part's. Its largest rise ends at a product far above its lowest.", "r²SCAN+rVV10": -1.83, "HSE06-D3(BJ)": -2.2, "rev-vdW-DF2": -1.7, "RPBE": -0.49}], "agreement": {"margin": 0.03, "all methods but RPBE": {"on_each_member's_sign": {"agree": 5, "disagree": 0}, "on_each_pair's_order": {"agree": 10, "disagree": 0}}, "all methods": {"on_each_member's_sign": {"agree": 2, "disagree": 3}, "on_each_pair's_order": {"agree": 9, "disagree": 1}}, "HSE06-D3(BJ) against r²SCAN+rVV10": {"on_each_member's_sign": {"agree": 5, "disagree": 0}, "on_each_pair's_order": {"agree": 10, "disagree": 0}, "mean_difference": -0.27, "mean_absolute_difference_as_percent_of_the_mean_size": 29.1, "mean_absolute_difference_in_changes_between_members_as_percent_of_their_mean_size": 13.7}, "rev-vdW-DF2 against r²SCAN+rVV10": {"on_each_member's_sign": {"agree": 5, "disagree": 0}, "on_each_pair's_order": {"agree": 10, "disagree": 0}, "mean_difference": 0.094, "mean_absolute_difference_as_percent_of_the_mean_size": 10.1, "mean_absolute_difference_in_changes_between_members_as_percent_of_their_mean_size": 7.6}, "RPBE against r²SCAN+rVV10": {"on_each_member's_sign": {"agree": 2, "disagree": 3}, "on_each_pair's_order": {"agree": 9, "disagree": 1}, "mean_difference": 1.21, "mean_absolute_difference_as_percent_of_the_mean_size": 130.2, "mean_absolute_difference_in_changes_between_members_as_percent_of_their_mean_size": 22.7}}}]}